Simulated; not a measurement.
{"series": "Cu adatoms on Co(0001), with a pseudomorphic cap beneath them", "what_changes": "the cap", "about": "These values are gathered from the members' own records, and the series may have further members that aren't given here. A pair of members is compared in the methods that have both. The methods disagree on it if two put it in opposite orders, each by more than any stated margin, and it's otherwise too close to tell if one is within that margin. Signs are counted likewise. A percentage is null where the mean size is within the margin. Agreement between methods doesn't show that they're right.", "quantities": [{"quantity": "barrier for hopping, in the easiest direction, in eV", "methods_and_checks": [{"for": ["none"], "about": "Plane-wave PAW in the DFT code. Sites and paths were searched on a learned potential that was corrected to each member's first method, and were converged in every semilocal one, while any hybrid's values are single points. A barrier for hopping is the highest saddle on the lowest route that was found from the adatom's lowest site to a copy of it, less that site's energy. On flat faces, mostly of metals, r²SCAN+rVV10's barriers have a median error of 26% against 87 measurements, which misses our mark of 20%."}, {"for": ["1 Ni layer", "2 Ni layers", "1 Cu layer", "2 Cu layers"], "about": "Plane-wave PAW in the DFT code. Sites and paths were searched on a learned potential that was corrected to each member's first method, and were converged in every semilocal one, while any hybrid's values are single points. A barrier for hopping is the highest saddle on the lowest route that was found from the adatom's lowest site to a copy of it, less that site's energy. On flat faces, mostly of metals, r²SCAN+rVV10's barriers have a median error of 26% against 87 measurements, which misses our mark of 20%. No strained, capped, alloyed or partly covered metal was among them."}], "members": [{"member": "none", "RPBE": 0.06, "r²SCAN+rVV10": 0.064}, {"member": "1 Ni layer", "RPBE": 0.057, "r²SCAN+rVV10": 0.061}, {"member": "2 Ni layers", "RPBE": 0.059, "r²SCAN+rVV10": 0.084}, {"member": "1 Cu layer", "RPBE": 0.042, "r²SCAN+rVV10": 0.045}, {"member": "2 Cu layers", "RPBE": 0.029, "r²SCAN+rVV10": 0.041}], "agreement": {"margin": 0.02, "r²SCAN+rVV10 against RPBE": {"on_each_member's_sign": {"agree": 5, "disagree": 0}, "on_each_pair's_order": {"agree": 2, "disagree": 0, "too_close_to_tell": 8}, "mean_difference": 0.0096, "mean_absolute_difference_as_percent_of_the_mean_size": 19.4, "mean_absolute_difference_in_changes_between_members_as_percent_of_their_mean_size": null}}}, {"quantity": "adsorption energy, in eV", "methods_and_checks": ["Plane-wave PAW in the DFT code. Sites and paths were searched on a learned potential that was corrected to each member's first method, and were converged in every semilocal one, while any hybrid's values are single points. An adsorption energy is from the clean slab and the free atom, and is negative where the atom binds. Against 26 measured adsorption energies of metal atoms, nearly all on metals, r²SCAN+rVV10's median error is 26% (0.53 eV; always guessing the measured median gives 15%), and it binds too strongly in 21. That misses our mark of 10%."], "members": [{"member": "none", "RPBE": -2.517, "r²SCAN+rVV10": -3.377}, {"member": "1 Ni layer", "RPBE": -2.48, "r²SCAN+rVV10": -3.245}, {"member": "2 Ni layers", "RPBE": -2.542, "r²SCAN+rVV10": -3.332}, {"member": "1 Cu layer", "RPBE": -2.407, "r²SCAN+rVV10": -3.296}, {"member": "2 Cu layers", "RPBE": -2.286, "r²SCAN+rVV10": -3.131}], "agreement": {"margin": 0.02, "r²SCAN+rVV10 against RPBE": {"on_each_member's_sign": {"agree": 5, "disagree": 0}, "on_each_pair's_order": {"agree": 8, "disagree": 2}, "mean_difference": -0.83, "mean_absolute_difference_as_percent_of_the_mean_size": 33.9, "mean_absolute_difference_in_changes_between_members_as_percent_of_their_mean_size": 51.1}}}]}